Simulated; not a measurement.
{"formula": "LaIrAs2", "space_group": "Cmcm", "property": "relaxed structure and formation energy", "method": {"name": "r²SCAN", "program": "dft", "known_error": "On compounds other than oxides and halides in our tests, it missed measured formation enthalpies by 0.06 eV per atom and volumes by 1.6% on average. Its competing phases and elements may have used any of our builds. Put on one zero, their energies agreed within 0.13 meV per atom in nine of ten, but about one magnetic run in fifty ended in another state."}, "notes": ["A learned potential took the relaxation's first steps, and DFT finished it. No distortion of lower symmetry was looked for, except any that an order of spins or orbitals brings, so the crystal may be unstable against one.", "The values with spin–orbit coupling rest on a further run, with no atom moved. All the others leave it out.", "The hull is built from a list of measured and predicted phases of these elements, in the same method. Most of those were relaxed by a learned potential and then loosely by DFT, which in a few left the potential's cell as it was.", "In our tests the cohesive energies of 22 transition metals missed by 0.4 eV per atom on average, and a compound carries its elements' errors in proportion.", "The states at the Fermi level are averaged over about 0.1 eV.", "A label such as As1 counts that element's sites, in the structure's order.", "The formation energy is relative to double hcp La, fcc Ir and black As (not its usual form).", "Our list of phases has no other structure of this formula, so none was compared."], "structure": {"cell": {"a": 4.421, "b": 16.457, "c": 4.61}, "sites": [["La", "4c", 0, 0.1086, 0.25], ["Ir", "4c", 0, 0.3138, 0.25], ["As", "4c", 0, 0.4632, 0.25], ["As", "4c", 0, 0.7472, 0.25]], "relaxed_in": "r²SCAN", "before_relaxation": {"source": "a calculated one from the Alexandria database", "space_group": "Cmcm", "cell": {"a": 4.448, "b": 16.647, "c": 4.597}, "sites": [["La", "4c", 0, 0.1092, 0.25], ["Ir", "4c", 0, 0.3147, 0.25], ["As", "4c", 0, 0.4622, 0.25], ["As", "4c", 0, 0.7479, 0.25]]}}, "values": {"formation_energy_eV_per_atom": -1.047, "energy_above_hull_meV_per_atom": 80, "cohesive_energy_eV_per_atom": 5.25, "band_gap_eV": 0.0, "states_at_fermi_level_per_eV_per_atom": 0.3, "unenhanced_sommerfeld_coefficient_mJ_per_K2_per_mol_of_atoms": 0.71, "density_g_per_cm3": 9.53, "volume_Å3_per_atom": 20.96, "magnetic_order": "none", "formation_energy_with_spin_orbit_eV_per_atom": -1.04, "band_gap_with_spin_orbit_eV": 0.0, "states_at_fermi_level_with_spin_orbit_per_eV_per_atom": 0.31, "dimensions_of_bonding": 3, "is_polar": false, "nearest_neighbours_Å": {"Ir–As": 2.46, "La–As": 3.18}, "neighbours": {"La": "10 As at 3.18 to 3.41 Å and 5 Ir (1 at 3.38 and 4 at 3.44 Å)", "Ir": "5 As (1 at 2.46, 2 at 2.47 and 2 at 2.51 Å) and 5 La (1 at 3.38 and 4 at 3.44 Å) [IrAs₅ square pyramid]", "As1": "1 Ir at 2.46 Å, 2 As at 2.60 Å and 6 La (2 at 3.26 and 4 at 3.41 Å)", "As2": "4 Ir (2 at 2.47 and 2 at 2.51 Å) and 4 La (2 at 3.18 and 2 at 3.31 Å)"}, "shortest_distances_of_other_pairs_Å": {"Ir–Ir": 3.82}, "lowest_mixture_of_other_formulas": [{"formula": "LaAs", "space_group": "Fm-3m", "share_of_atoms": 0.5, "formation_energy_eV_per_atom": -1.838, "structure_is_from": "the Materials Project"}, {"formula": "IrAs2", "space_group": "P2_1/c", "share_of_atoms": 0.375, "formation_energy_eV_per_atom": -0.555, "structure_is_from": "the Materials Project"}, {"formula": "Ir", "share_of_atoms": 0.125}], "energy_above_that_mixture_meV_per_atom": 80}, "notes_on_the_results": {"notes": ["Through its 10 As, La shares faces with 6 La and 5 Ir, edges with 8 La, and corners with 4 La and 6 Ir. Through its 5 As, Ir shares faces with 5 La, edges with 4 Ir, and corners with 6 La and 4 Ir (Ir–As–Ir 127 to 133°).", "No lower state came from starting with parallel spins."]}, "run_times": {"relaxation_and_ground_state": ["The learned potential PET-MAD, first guess at the structure, which DFT may not use (8 atoms): 14 s on 4 vCPUs (AMD EPYC).", "r²SCAN single point, 5 runs (8 atoms): from 7 s (216 k-points, light settings) to 18 s (540 k-points) on 4 vCPUs (AMD EPYC), summing to 61 s.", "r²SCAN relaxation, 2 runs (8 atoms): 8 s (216 k-points, 6 steps) and 13 s (540 k-points, 5 steps) on 16 vCPUs (AMD EPYC).", "r²SCAN single point with band energies (8 atoms, 280 k-points, bands at 238 k-points): 10 s on 16 vCPUs (AMD EPYC).", "r²SCAN single point with density of states (8 atoms, 189 k-points, 1,512-point k-mesh for the density of states): 10 s on 16 vCPUs (AMD EPYC).", "r²SCAN+SOC single point with density of states (8 atoms, 189 k-points, 1,512-point k-mesh for the density of states): 35 s on 16 vCPUs (AMD EPYC).", "Together these used 25 vCPU-minutes."]}}